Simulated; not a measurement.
{"material": "amorphous Ca₅₀Si₅₀ oxynitride with 36% N", "family": "silicate glasses and oxynitrides", "design": {"base": "Si", "second": "Ca", "second_percent": 50, "third": null, "third_percent": 0, "fourth": null, "fourth_percent": 0, "nitrogen": 36}, "nominal_atomic_percent": {"Ca": 22.01, "N": 20.15, "O": 35.82, "Si": 22.01}, "method": "One cell of this glass, which learned potentials quenched from the melt and DFT then relaxed. One cell's values scatter about the glass's. Springs kept the hot anions from pairing. So fast a quench leaves more disorder than a real glass has, and the composition may really crystallise or unmix. VASP then calculated the cells in r²SCAN+rVV10 at one k-point, without spin. A cell counts as relaxed if no force is over 0.15 eV/Å. A learned potential proposes how the ions follow a strain or a field, and directions in which it slides are pinned. That can leave one cell's modulus a fifth too high. The moduli are Voigt's averages, an upper bound. Neighbours are counted within 1.32 times the cation's usual distance to its three nearest anions, and their means are over the cations. The mean bond length averages each kind of bond's median. The formation energy is from the elements' crystals and molecules, whose runs had their own cutoff and k-meshes, with no correction. The electrons' responses are plain r²SCAN's. The spectrum is of independent electrons on a finer mesh, with the empty bands raised by HSE06's shift. Tauc's line is fitted where α is 30,000 to 200,000 per cm, and no gap is given where it ends well below the cells' lowest transitions. The index is at 633 nm, from ε∞ in a finite field, with that spectrum's dispersion.", "check_against_measurements": {"summary": "Against measurements on dense films and bulk glasses of oxides and oxynitrides, this method's mean error, and its root-mean-square error in a change, were: density 1% low and 5% (45 cases); Young's modulus 18% low and 21% (29 cases); index 1% high and 3% (34 cases); dielectric constant κ 3% low and 37% (76 cases); Tauc gap 13% low and 23% (31 cases, and 1 with no value). Over amorphous materials of all sorts, they were 1% high and 2% for 50 bond lengths, and 1% high and 13% for 53 coordination numbers. No formation energy or thermal conductivity was compared.", "properties": {"density": {"bar": "met", "least_change_taken_as_resolved": "12%"}, "Young's modulus": {"bar": "missed, with an error in a change of 21% (23% among films), against a bar of 11% and 64% for predicting no change", "least_change_taken_as_resolved": "26%"}, "refractive index": {"bar": "missed, with an error in a change of 4.1% among films, against a bar of 3.5% and 19% for predicting no change", "least_change_taken_as_resolved": "7%"}, "dielectric constant κ": {"bar": "missed, with an error in a change of 37% (45% among films), against a bar of 15% and 90% for predicting no change", "least_change_taken_as_resolved": "57%"}, "Tauc gap": {"bar": "missed, with an error in a change of 23%, against a bar of 9% and 39% for predicting no change", "least_change_taken_as_resolved": "26%"}, "mean bond length": {"bar": "missed, with an error in a change of 2.7% among films, against a bar of 2% and 22% for predicting no change", "least_change_taken_as_resolved": "4%"}, "mean coordination number": {"bar": "missed, with an error in a change of 13% (15% among films), against a bar of 10% and 69% for predicting no change", "least_change_taken_as_resolved": "17%"}}}, "atoms_in_the_cell": {"Ca": 22, "N": 20, "O": 36, "Si": 22}, "density_g_per_cm3": 2.967, "youngs_modulus_gpa": 90.314, "mean_coordination": 5.023, "mean_bond_length_angstrom": 2.129, "formation_energy_ev_per_atom": -2.534, "static_dielectric_constant": 13.026, "refractive_index": 1.825, "tauc_gap_ev": 4.89, "bulk_modulus_gpa": 92.171, "shear_modulus_gpa": 33.783, "electronic_dielectric_constant": 3.243, "hse06_gap_between_levels_at_gamma_ev": 4.426, "failures": [], "structure_from_the_learned_potential": {"cubic_cell_side_angstrom": 11.011, "positions_angstrom": {"Ca": [[3.701, 7.428, 10.624], [10.642, 9.822, 6.541], [7.154, 8.573, 2.408], [2.039, 7.253, 3.275], [7.579, 8.164, 9.534], [8.455, 3.551, 7.828], [1.747, 1.315, 2.635], [2.339, 10.015, 5.492], [10.73, 6.735, 9.925], [2.538, 6.909, 7.258], [6.694, 0.755, 0.93], [10.075, 2.676, 10.896], [3.194, 1.134, 10.124], [0.182, 4.377, 4.528], [7.455, 8.313, 5.804], [7.936, 0.17, 8.256], [5.354, 0.085, 4.551], [5.669, 5.952, 3.457], [9.441, 6.103, 1.964], [5.762, 5.549, 7.995], [2.61, 2.435, 6.529], [1.06, 9.599, 0.673]], "N": [[9.447, 8.245, 0.357], [2.93, 4.067, 0.038], [6.958, 4.251, 5.97], [4.484, 9.68, 6.217], [6.996, 2.061, 4.205], [9.204, 9.081, 3.848], [6.805, 2.1, 8.707], [10.357, 1.533, 8.749], [6.931, 4.543, 10.123], [2.301, 4.978, 2.728], [1.425, 10.718, 9.497], [0.421, 5.957, 7.494], [8.956, 4.031, 3.705], [4.596, 3.311, 8.76], [1.944, 3.678, 8.408], [4.658, 4.109, 4.372], [3.766, 9.074, 8.945], [9.06, 1.494, 6.43], [5.277, 2.389, 0.182], [5.07, 2.018, 6.184]], "O": [[0.756, 8.789, 4.621], [7.238, 6.291, 1.543], [4.596, 0.51, 8.307], [0.465, 5.549, 0.751], [7.685, 10.276, 10.467], [2.921, 0.052, 1.049], [9.384, 5.205, 6.051], [5.385, 10.211, 2.017], [7.747, 6.39, 4.334], [10.272, 4.304, 9.212], [0.802, 0.817, 6.379], [5.473, 7.132, 6.507], [3.635, 5.794, 8.951], [5.678, 8.287, 4.169], [5.89, 6.957, 10.453], [0.126, 10.711, 2.529], [3.717, 2.765, 2.293], [10.767, 6.604, 3.709], [3.137, 8.589, 1.743], [2.105, 2.903, 4.402], [10.206, 10.99, 10.924], [6.431, 9.464, 8.069], [0.021, 3.314, 6.768], [3.286, 10.666, 3.559], [9.86, 9.888, 8.568], [8.318, 2.349, 1.564], [9.822, 7.745, 5.99], [8.517, 10.47, 1.79], [3.263, 7.493, 5.096], [9.167, 0.958, 3.773], [1.525, 8.951, 7.389], [5.159, 4.948, 1.253], [1.554, 8.066, 9.951], [0.784, 2.992, 1.368], [7.419, 10.634, 5.491], [8.78, 6.801, 8.128]], "Si": [[6.043, 3.124, 9.861], [3.23, 3.785, 3.555], [4.695, 8.146, 5.499], [3.75, 10.092, 2.083], [1.571, 4.435, 1.222], [4.319, 3.523, 0.951], [9.023, 9.849, 0.285], [8.29, 2.605, 3.134], [8.125, 1.022, 5.155], [9.891, 6.435, 7.015], [9.638, 10.491, 3.021], [0.446, 4.331, 8.088], [5.32, 1.955, 7.839], [10.38, 8.012, 4.403], [6.394, 5.652, 0.291], [2.075, 9.268, 8.906], [4.844, 9.842, 7.887], [5.846, 3.195, 5.202], [10.789, 0.018, 9.331], [3.212, 4.251, 9.306], [10.606, 1.716, 7.071], [8.149, 4.946, 4.966]]}}, "structure_relaxed_by_dft": {"cubic_cell_side_angstrom": 10.965, "positions_angstrom": {"Ca": [[3.669, 7.408, 10.602], [10.591, 9.789, 6.483], [7.086, 8.483, 2.276], [1.996, 7.227, 3.229], [7.503, 8.079, 9.509], [8.466, 3.542, 7.8], [1.715, 1.305, 2.631], [2.315, 9.985, 5.453], [10.684, 6.732, 9.868], [2.565, 6.905, 7.248], [6.671, 0.739, 0.872], [10.039, 2.646, 10.849], [3.214, 1.143, 10.08], [0.179, 4.342, 4.485], [7.414, 8.284, 5.77], [7.903, 0.142, 8.184], [5.352, 0.04, 4.499], [5.647, 5.923, 3.544], [9.445, 6.062, 1.922], [5.745, 5.451, 7.834], [2.625, 2.438, 6.51], [1.066, 9.575, 0.654]], "N": [[9.369, 8.186, 0.352], [2.926, 4.037, 0.052], [6.937, 4.196, 5.951], [4.462, 9.638, 6.185], [6.95, 2.043, 4.171], [9.114, 9.023, 3.8], [6.817, 2.127, 8.701], [10.314, 1.55, 8.703], [6.794, 4.642, 10.069], [2.287, 4.949, 2.741], [1.445, 10.706, 9.436], [0.425, 5.97, 7.472], [8.913, 4.004, 3.684], [4.567, 3.261, 8.73], [1.959, 3.713, 8.356], [4.594, 4.073, 4.441], [3.76, 9.004, 8.895], [9.034, 1.521, 6.386], [5.277, 2.403, 0.205], [5.08, 1.95, 6.177]], "O": [[0.721, 8.774, 4.574], [7.258, 6.145, 1.658], [4.645, 0.467, 8.317], [0.516, 5.582, 0.74], [7.661, 10.229, 10.364], [2.897, 0.075, 1.031], [9.371, 5.157, 6.03], [5.364, 10.173, 1.966], [7.709, 6.372, 4.389], [10.245, 4.304, 9.195], [0.824, 0.817, 6.352], [5.409, 7.063, 6.421], [3.695, 5.778, 8.934], [5.634, 8.275, 4.113], [5.866, 7.1, 10.735], [0.104, 10.66, 2.489], [3.695, 2.735, 2.319], [10.712, 6.563, 3.694], [3.103, 8.56, 1.713], [2.058, 2.865, 4.395], [10.174, 10.939, 10.859], [6.427, 9.359, 8.002], [0.048, 3.317, 6.741], [3.277, 10.621, 3.531], [9.848, 9.842, 8.512], [8.281, 2.337, 1.522], [9.765, 7.718, 5.959], [8.46, 10.422, 1.745], [3.212, 7.476, 5.045], [9.111, 0.945, 3.737], [1.522, 8.922, 7.337], [5.113, 4.93, 1.339], [1.539, 8.05, 9.895], [0.75, 3.006, 1.384], [7.395, 10.599, 5.516], [8.706, 6.74, 8.08]], "Si": [[6.016, 3.152, 9.833], [3.196, 3.755, 3.572], [4.651, 8.121, 5.44], [3.732, 10.056, 2.05], [1.576, 4.431, 1.228], [4.301, 3.505, 0.989], [8.985, 9.801, 0.252], [8.248, 2.587, 3.097], [8.088, 1.029, 5.13], [9.844, 6.413, 6.978], [9.57, 10.431, 2.984], [0.458, 4.347, 8.055], [5.333, 1.923, 7.83], [10.303, 7.978, 4.367], [6.339, 5.662, 0.394], [2.078, 9.246, 8.851], [4.844, 9.767, 7.848], [5.82, 3.14, 5.19], [10.761, 0.033, 9.269], [3.219, 4.246, 9.283], [10.578, 1.722, 7.027], [8.127, 4.908, 4.951]]}}, "run_times": ["melt and quench on the learned potential PET-MAD-S 1.6 (with VASP's single points, to correct its pressure), 6 runs (97 to 100 atoms): 3,757 to 4,689 s each on 4 vCPUs (Intel Xeon).", "r²SCAN+rVV10 relaxation in VASP, 6 runs (97 to 100 atoms): 319 to 2,034 s each on 16 vCPUs (AMD EPYC, Intel Xeon).", "r²SCAN response to a field in VASP, 4 runs (100 atoms): 1,502 to 2,848 s each on 16 vCPUs (AMD EPYC).", "r²SCAN+rVV10 force constants in VASP, 4 runs (100 atoms): 782 to 982 s each on 16 vCPUs (AMD EPYC).", "r²SCAN+rVV10 elastic constants in VASP, 6 runs (97 to 100 atoms): 698 to 1,500 s each on 16 vCPUs (AMD EPYC, Intel Xeon).", "HSE06 levels in VASP, 4 runs (100 atoms): 209 to 458 s each on 16 vCPUs (AMD EPYC, Intel Xeon).", "r²SCAN optical spectrum in VASP, 4 runs (100 atoms): 494 to 631 s each on 16 vCPUs (AMD EPYC)."]}